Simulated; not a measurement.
{"formula": "Y6PtSe2S3", "space_group": "C2/m", "property": "surface energy and work function", "of": {"face": "(1 0 0)", "termination": "Y2SeS, with Y2PtS at 2.85 Å beneath it as cut"}, "method": {"name": "r²SCAN on a slab", "program": "dft", "known_error": "In our r²SCAN tests, work functions were 0.2 eV too low on average and up to 0.7 (37 faces of 16 crystals), and five elements' mean surface energies within 21% of measurement; compounds' are untested."}, "notes": ["The surface stress is rough: in our test on one face of a metal, it went from 0.8 to 1.9 N/m with the mesh and the thickness.", "The cut breaks 6.3 Y–S (2.80 Å) and 6.3 Y–Se (2.88 Å) bonds per nm², for the two new faces together.", "The slab is bare and stoichiometric. A learned potential (PET-OMat) chose its cut and starting positions, from which r²SCAN relaxed it. A reconstruction may have been missed, and no other thickness was tried.", "The values leave out spin–orbit coupling."], "structure": {"cell": {"a": 17.531, "b": 3.951, "c": 8.098, "beta": 103.01}, "sites": [["Y", "4i", 0.1634, 0, 0.5948], ["Y", "4i", 0.1657, 0, 0.0735], ["Y", "4i", 0.4971, 0, 0.2405], ["Pt", "2a", 0, 0, 0], ["Se", "4i", 0.3317, 0, 0.6608], ["S", "2c", 0, 0, 0.5], ["S", "4i", 0.3293, 0, 0.1663]], "relaxed_in": "r²SCAN", "starting_structure": "a calculated one from the Alexandria database", "slab": {"atoms": 24, "thickness_A": 17.1, "surface_cell": {"a": 3.95, "b": 8.1, "gamma": 90.0}}}, "values": {"surface_energy_J_per_m2": 0.58, "work_function_eV": 2.54, "tensile_surface_stress_averaged_over_directions_N_per_m": 1.6, "outer_atoms_move_out_from_slab_middle_A": {"Y": -0.15, "Se": 0.23, "S": 0.07}}, "ground_state": {"method": "r²SCAN", "program": "dft", "energy_above_hull_meV_per_atom": 21, "magnetic_order": "none"}, "run_times": {"this_property": ["The learned potential PET-OMat, first guess at the structure, which DFT may not use (12 atoms): 9 s on 4 vCPUs (AMD EPYC).", "The learned potential PET-OMat, screening and relaxations of candidate slabs, 3 runs (at most 112 atoms): from 47 s (1 face) to 5.2 min (17 faces) on 16 vCPUs (AMD EPYC), summing to 6.9 min.", "r²SCAN relaxation in a fixed cell, 5 runs (cell with vacuum): from 34 s (24 atoms, 50 k-points, 5 steps) to 6.2 min (48 atoms, 20 k-points, 6 steps) on 16 vCPUs (Intel Xeon), summing to 14 min.", "r²SCAN single point, 9 runs: from 50 s (12 atoms, 784 k-points) to 2.9 min (48 atoms, 56 k-points, cell with vacuum) on 16 vCPUs (Intel Xeon), summing to 14 min.", "Together these used 9.2 vCPU-hours.", "These runs were for 5 cuts of its faces together."]}}